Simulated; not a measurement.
{"formula": "BaCa2Mg2Ga2", "space_group": "R-3m", "property": "electric field gradients and quadrupole couplings", "method": {"name": "r²SCAN", "program": "dft", "known_error": "In our tests on 74 crystals, 83 quadrupole couplings of various elements lay typically 10% from the measured ones, and within 25% four times in five, though small ones can be far off."}, "notes": ["The gradients are for atoms at rest. Vzz is the tensor's principal value of largest size. A coupling is the size of eQVzz/h, for the isotope's tabulated quadrupole moment Q (Stone, IAEA, INDC(NDS)-0833, 2021)."], "caution": "Some of these results are doubtful; see the notes after them.", "structure": {"cell": {"a": 4.929, "c": 29.979}, "sites": [["Ba", "3a", 0, 0, 0], ["Ca", "6c", 0, 0, 0.1326], ["Mg", "6c", 0, 0, 0.4163], ["Ga", "6c", 0, 0, 0.2458]], "relaxed_in": "r²SCAN", "starting_structure": "a calculated one from the Alexandria database"}, "values": {"sites": {"Ba": {"Vzz_1e21_V_per_m2": -3.52, "asymmetry": 0.0, "isotope": "137Ba", "quadrupole_coupling_size_MHz": 20.1, "highest_NQR_line_MHz": 10.1}, "Ca": {"Vzz_1e21_V_per_m2": 0.22, "asymmetry": 0.0, "isotope": "43Ca", "quadrupole_coupling_size_MHz": 0.221, "highest_NQR_line_MHz": 0.047}, "Mg": {"Vzz_1e21_V_per_m2": 2.58, "asymmetry": 0.0, "isotope": "25Mg", "quadrupole_coupling_size_MHz": 12.4, "highest_NQR_line_MHz": 3.72}, "Ga": {"Vzz_1e21_V_per_m2": 1.89, "asymmetry": 0.0, "Vzz_axis": "along c", "isotope": "69Ga", "quadrupole_coupling_size_MHz": 7.81, "highest_NQR_line_MHz": 3.91}}}, "ground_state": {"method": "r²SCAN", "program": "dft", "energy_above_hull_meV_per_atom": 35, "magnetic_order": "none"}, "notes_on_the_results": {"notes": ["By Löwdin's projections, Ga's p orbital along the axis of Vzz holds 1.10 electrons, and the two across it 1.12 each on average. These counts move charge from anions to cations, so they compare only between sites with like neighbours, and to about 0.03 electron. In our tests an imbalance of under 0.2 electron followed the gradient poorly.", "At Ba, Ca and Mg, a coarser mesh of k-points may change the gradient by up to a quarter, or by 0.04 × 10²¹ V/m² where it is small."]}, "run_times": {"this_property": ["r²SCAN single point with electric field gradients, 2 runs (7 atoms): 9 s (1,323 k-points) and 13 s (2,646 k-points) on 16 vCPUs (AMD EPYC).", "r²SCAN single point (7 atoms, 400 k-points): 16 s on 4 vCPUs (AMD EPYC).", "Together these used 6.9 vCPU-minutes."]}}